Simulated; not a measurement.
{"formula": "SrTe", "space_group": "Pm-3m", "property": "band gap", "method": {"name": "HSE06, without phonons or spin–orbit coupling, but for the values that name the coupling", "program": "dft", "known_error": "In our tests on 150 semiconductors to which it gave 1 to 4 eV, HSE06 missed the measured gap by 0.3 eV on average, and was up to about 1 eV too narrow in ionic ones."}, "notes": ["The change that spin–orbit coupling makes to the gap is from HSE06 made self-consistent with it.", "The remaining notes are on the crystal's structure and ground state.", "A real form can lie above another if it is made at high pressure or temperature. DFT can also misrank two forms, as r²SCAN puts rutile above anatase, and hcp Co above bcc."], "structure": {"cell": {"a": 4.052}, "sites": [["Sr", "1a", 0, 0, 0], ["Te", "1b", 0.5, 0.5, 0.5]], "relaxed_in": "r²SCAN+rVV10", "starting_structure": "a calculated one from the Materials Project"}, "values": {"band_gap_eV": 1.06, "gap_type": "direct", "valence_top_at": "M", "conduction_bottom_at": "M", "least_direct_gap_eV": 1.06, "band_gap_with_spin_orbit_eV": 1.05, "least_direct_gap_with_spin_orbit_eV": 1.05}, "measured": ["Measured on SrTe (Fm-3m): smallest direct gap 3.6 eV (optical spectroscopy)."], "ground_state": {"method": "r²SCAN+rVV10", "program": "dft", "energy_above_hull_meV_per_atom": 250, "band_gap_eV": 0.84, "band_gap_with_spin_orbit_eV": 0.82, "magnetic_order": "none"}, "notes_on_the_results": {"notes": ["The remaining notes are on the crystal's structure and ground state.", "The crystal lies 250 meV per atom above another structure of this formula, one from the Materials Project in space group Fm-3m."]}, "run_times": {"this_property": ["HSE06 single point (2 atoms, 256 k-points): 8 s on 16 vCPUs (AMD EPYC).", "HSE06 single point with band energies (2 atoms, 54 k-points, bands at 1 k-point): 6 s on 16 vCPUs (AMD EPYC).", "HSE06+SOC single point with band energies (2 atoms, 54 k-points, bands at 1 k-point): 19 s on 16 vCPUs (AMD EPYC).", "Together these used 8.8 vCPU-minutes."]}}